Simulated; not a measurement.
{"formula": "PbAlO(AsO4)", "space_group": "C2/c", "property": "refractive index and optical absorption", "method": {"name": "r²SCAN by independent particles, moved to HSE06's gap, without excitons, local fields, phonons or spin–orbit coupling", "program": "dft", "known_error": "In our tests on 54 crystals with direct gaps over 1.2 eV, it missed the refractive index measured below the gap by 3% on average, while Abbe numbers were about a quarter too high, and absorption near the edge was often only half the measured."}, "notes": ["If p, d or f levels of Pb form a band edge, spin–orbit coupling mixes them, which can brighten a weak or forbidden transition, though not one that parity forbids, and can shrink the spread between polarisations.", "The onsets share the error of HSE06's gap. In our tests on 56 compounds of Tl, Pb or Bi, HSE06 without spin–orbit coupling missed the measured gap by 0.5 eV on average, and was usually too wide.", "Coordinates of k are in the reciprocal axes of the conventional cell.", "The remaining notes are on the crystal's structure and ground state.", "The gap in r²SCAN is typically 20 to 30% too narrow, by our tests.", "With spin–orbit coupling a gap in r²SCAN is usually too narrow, so it needn't be nearer the real one than the gap without."], "caution": "Some of these results are doubtful; see the notes after them.", "structure": {"cell": {"a": 6.879, "b": 9.032, "c": 6.927, "beta": 113.03}, "sites": [["Pb", "4e", 0, 0.3136, 0.25], ["Al", "4a", 0, 0, 0], ["As", "4e", 0, 0.6891, 0.25], ["O", "4e", 0, 0.0594, 0.25], ["O", "8f", 0.0975, 0.1992, 0.609], ["O", "8f", 0.1938, 0.4149, 0.9214]], "relaxed_in": "r²SCAN", "starting_structure": "a calculated one from the Alexandria database"}, "values": {"refractive_index_at_long_wavelengths": 1.97, "electronic_permittivity": 3.88, "refractive_index_at_589_nm": 2.01, "refractive_index_at_589_nm_by_polarisation": {"at 26° from a": 1.98, "at 49° from c": 2.02, "along b": 2.04}, "birefringence_at_long_wavelengths": 0.054, "birefringence_at_589_nm": 0.058, "abbe_number": 34, "onset_of_direct_absorption_at_1_per_μm_eV": 4.94, "onset_above_band_gap_eV": 0.39, "onset_of_direct_absorption_at_10_per_μm_eV": 5.13, "direct_absorption_at_589_nm_per_μm": 0, "efficiency_of_an_ideal_solar_cell_0.5_μm_thick_by_direct_absorption_percent": 0.0}, "ground_state": {"method": "r²SCAN", "program": "dft", "energy_above_hull_meV_per_atom": 52, "magnetic_order": "none"}, "notes_on_the_results": {"notes": ["Every transition is moved up by 0.83 eV, which makes the least direct gap 4.75 eV, as in HSE06. The band gap in HSE06 is 4.55 eV, and without phonons nothing is absorbed between the two.", "The transition across r²SCAN's least direct gap, at a point near k = (0.26, 0, −0.27), is weak: its Kane energy 2|p|²/m is 0.04 eV, as a mean over polarisations. The first transition at that point whose mean Kane energy is 1 eV or more lies 0.52 eV higher.", "Some polarisation reaches 1 per μm at 4.92 eV, and at 5.19 eV all of them do, a spread of 0.28 eV. The first polarisation lies along b and the last perpendicular to the ab plane, 90° apart.", "Up to 12 eV, the mean ε₂, smoothed by 0.1 eV, has peaks of 2.5 at 5.6 eV, 4.2 at 7.1 eV and 6.0 at 8.4 eV.", "Spin–orbit coupling, which is left out, narrows the least direct gap by 0.22 eV, and may move the onsets by as much."]}, "run_times": {"this_property": ["HSE06 single point with band energies (16 atoms, 30 k-points, bands at 7 k-points): 10 s on 16 vCPUs (AMD EPYC).", "r²SCAN single point with independent-particle optics (16 atoms, 84 k-points, 107 bands, k·p interpolation between the k-points): 24 s on 4 vCPUs (AMD EPYC).", "r²SCAN single point with independent-particle optics (16 atoms, 84 k-points, 1 k-point for the optics, 27 empty bands): 9 s on 4 vCPUs (AMD EPYC).", "Together these used 4.9 vCPU-minutes."]}}